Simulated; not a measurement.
{"formula": "Gd3YO6", "space_group": "Cmc2_1", "property": "magnetic ordering temperature, exchange couplings and magnons", "method": {"name": "r²SCAN fit to collinear orders' energies, with a classical Monte Carlo", "program": "The DFT code and UppASD 6.0.2", "known_error": "Our tests had too few crystals with such spins to give its error."}, "notes": ["These values belong to the calculated collinear order, which may well not be the real one, and another order would have others.", "The couplings are from the energies of collinear orders, with the relaxed crystal held. 22 runs were made, in cells of up to 40 atoms. The k-meshes have 16 to 36 points.", "The model leaves out anisotropy, which can hold a collinear order against a small gain.", "The Curie–Weiss temperature is much rougher than an ordering temperature, and can have the wrong sign where couplings compete.", "A coupling's neighbours are the number of such pairs that an atom of its first site has, on average.", "With the same couplings, quantum spins S would have mean-field and Curie–Weiss temperatures (S + 1)/S times as large as these classical ones.", "The model leaves out the spins' dipolar energy, which matters where they order at a few kelvin.", "An element's sites are numbered as they come in the structure.", "The remaining notes are on the crystal's structure and ground state.", "The gap in r²SCAN is typically 20 to 30% too narrow, by our tests.", "r²SCAN can choose the wrong magnetic order, or give one to a crystal that really has none."], "caution": "Some of these results are doubtful; see the notes after them.", "structure": {"cell": {"a": 9.054, "b": 11.255, "c": 5.751}, "sites": [["Gd", "4a", 0, 0.1023, 0], ["Gd", "8b", 0.2008, 0.3876, 0.0547], ["Y", "4a", 0, 0.3372, 0.567], ["O", "4a", 0, 0.2774, 0.2086], ["O", "4a", 0, 0.484, 0.8416], ["O", "8b", 0.1609, 0.2411, 0.7661], ["O", "8b", 0.162, 0.0173, 0.273]], "relaxed_in": "r²SCAN", "starting_structure": "a calculated one from the Alexandria database"}, "values": {"neel_temperature_K": null, "mean_field_temperature_K": null, "curie_weiss_temperature_K": -20, "model_keeps_the_order": false, "magnon_bandwidth_meV": null, "mean_spins_with_what_they_induce_μB": {"Gd1": 7.0, "Gd2": 7.0}, "chief_couplings": [{"pair": "Gd2–Gd2", "distance_Å": 3.64, "neighbours": 1, "spins": "opposed", "J_meV": -1.06}, {"pair": "Gd2–Gd2", "distance_Å": 3.83, "neighbours": 2, "spins": "opposed", "J_meV": -0.44}, {"pair": "Gd2–Gd2", "distance_Å": 4.32, "neighbours": 2, "spins": "parallel", "J_meV": 0.01}, {"pair": "Gd2–Gd2", "distance_Å": 5.28, "neighbours": 2, "spins": "parallel", "J_meV": -0.03}, {"pair": "Gd2–Gd2", "distance_Å": 6.19, "neighbours": 2, "spins": "opposed", "J_meV": 0.02}, {"pair": "Gd1–Gd2", "distance_Å": 3.64, "neighbours": 2, "spins": "half opposed", "J_meV": -0.93}, {"pair": "Gd1–Gd2", "distance_Å": 3.7, "neighbours": 2, "spins": "half opposed", "J_meV": -0.63}, {"pair": "Gd1–Gd2", "distance_Å": 3.73, "neighbours": 2, "spins": "half opposed", "J_meV": -0.78}, {"pair": "Gd1–Gd2", "distance_Å": 4.19, "neighbours": 2, "spins": "half opposed", "J_meV": -0.13}, {"pair": "Gd1–Gd1", "distance_Å": 3.68, "neighbours": 2, "spins": "opposed", "J_meV": -0.66}]}, "ground_state": {"method": "r²SCAN", "program": "dft", "energy_above_hull_meV_per_atom": 82, "magnetic_order": "antiferromagnetic", "kind_of_order_is_decided_in_this_method": false}, "notes_on_the_results": {"notes": ["They are fitted to E = −Σ J e·e over pairs of unit vectors, so a positive J favours parallel spins. There are 16 couplings, out to 6.3 Å, which take in those of longer bonds. Of the couplings, 6 are too small to tell from none, and taken as none. The fit misses the energies by 0.01 meV per spin, where those energies span 3.4 meV per spin.", "All of one atom's couplings add up to: Gd1 +1.33, Gd2 +1.86 meV. In such a sum each counts as positive where it favours this order. In the model, parallel spins lie 3.4 meV per spin above this order, with the structure held.", "Cooled in UppASD, the model ends in a spiral or canted state, 0.32 meV per spin below this order. That gain is 27.7% of the cooled state's energy. In that state the Gd1–Gd2 pairs at 3.64 Å that are parallel in this order have a mean cosine of −0.91, and the Gd1–Gd2 pairs at 3.73 Å that are parallel in this order have a mean cosine of −0.69.", "In a classical Monte Carlo (UppASD) the cooled state orders at 1.8 K, against 9.1 K in mean field. Since that state isn't the collinear order that was calculated, neither of its temperatures is given as a value. Many other orders have almost the same energy, and the order in which the simulated sample began may only be frozen in, so the Monte Carlo's figure is an upper bound.", "The remaining notes are on the crystal's structure and ground state.", "Another structure of this formula, one from the Materials Project in space group R-3, lies 67 meV per atom below the crystal.", "The magnetic order is undecided, since the lowest states are too close to rank with confidence."]}, "run_times": {"this_property": ["r²SCAN single point, 16 runs (spin-polarised): from 19 s (20 atoms, 36 k-points) to 43 s (40 atoms, 18 k-points) on 16 vCPUs (AMD EPYC), summing to 8.4 min.", "r²SCAN single point, 6 runs (20 atoms, 36 k-points, spin-polarised): 36 to 57 s each on 4 vCPUs (AMD EPYC), summing to 4.3 min.", "UppASD, classical Heisenberg Monte Carlo temperature scan with the model's ground state (6 spins and 36 couplings per cell, supercells of some thousands of spins): 51 s on 16 vCPUs (Intel Xeon).", "Together these used 2.8 vCPU-hours."]}}